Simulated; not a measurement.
{"formula": "AgMgInSe3", "space_group": "Cm", "property": "Seebeck coefficient against doping and temperature", "of": {"carriers": "holes"}, "method": {"name": "Boltzmann equation at a constant relaxation time, on r²SCAN's bands with spin–orbit coupling and without rVV10", "program": "The DFT code and BoltzTraP2 26.3.1", "known_error": "In our tests on 18 doped crystals with gaps under 1 eV in r²SCAN, it missed 76 measured coefficients by 24 μV/K in the median, and nine in ten by under 100."}, "notes": ["BoltzTraP2 interpolated the bands from 451 k-points that symmetry leaves distinct, and misses further points near the edges by about 1 meV.", "Each mass is that of one parabolic band with as many holes and the same conductivity or Seebeck coefficient. Those are of the holes alone, and count the undoped crystal's own among them.", "While one sign of carrier conducts, the coefficient depends on how the relaxation time changes with energy, and not on its length. The second set of values has scattering in proportion to the density of states, which in doped crystals missed measurements by more, nearly always falling short, and sometimes had the wrong sign.", "The highest power factor is sought among the dopings of 10¹⁷ to 10²¹ per cm³ that give the coefficient the carriers' own sign, and leave the Fermi level within 0.5 eV of the gap.", "Doping only moves the Fermi level in the static crystal's bands, which is crude at 10²¹ per cm³. Phonon drag and polarons are left out, and whether the crystal can be so doped or so heated isn't calculated.", "The remaining notes are on the crystal's structure and ground state.", "r²SCAN+rVV10 puts Cu's and Ag's filled d levels too high, so such a compound's gap is typically 0.6 to 1.1 eV too narrow, and can close."], "caution": "Some of these results are doubtful; see the notes after them.", "structure": {"cell": {"a": 14.105, "b": 4.231, "c": 6.042, "beta": 115.62}, "sites": [["Ag", "2a", 0, 0, 0], ["Mg", "2a", 0.3367, 0, 0.3397], ["In", "2a", 0.6652, 0, 0.652], ["Se", "2a", 0.1716, 0, 0.9194], ["Se", "2a", 0.4973, 0, 0.2547], ["Se", "2a", 0.8312, 0, 0.5721]], "relaxed_in": "r²SCAN+rVV10", "starting_structure": "a calculated one, made by putting other elements into a structure from the Materials Project or the Crystallography Open Database and relaxing it with the learned potential PET-OMat"}, "values": {"net_doping_per_cm3": [1e+18, 1e+19, 1e+20, 1e+21], "seebeck_coefficient_microvolt_per_K": {"300 K": [588, 389, 194, 42], "600 K": [642, 455, 257, 77], "900 K": [28, 467, 293, 103]}, "seebeck_coefficient_with_scattering_by_density_of_states_microvolt_per_K": {"300 K": [555, 358, 171, 19], "600 K": [262, 423, 232, 63], "900 K": [-406, -17, 264, 94]}, "seebeck_coefficient_by_axis_microvolt_per_K": {"best conducting": {"300 K": [588, 390, 195, 45], "600 K": [651, 457, 260, 81], "900 K": [264, 484, 297, 106]}, "second": {"300 K": [584, 386, 188, 9], "600 K": [597, 434, 235, 27], "900 K": [-307, 373, 258, 53]}, "third": {"300 K": [562, 365, 175, 14], "600 K": [407, 427, 232, 41], "900 K": [-449, 63, 274, 124]}}, "conductivity_over_relaxation_time_1e18_per_ohm_m_s": {"300 K": [0.036, 0.36, 3.6, 29], "600 K": [0.033, 0.33, 3.3, 27], "900 K": [0.087, 0.3, 2.9, 25]}, "conductivity_over_relaxation_time_by_axis_1e18_per_ohm_m_s": {"best conducting": {"300 K": [0.095, 0.95, 9.5, 79], "600 K": [0.089, 0.89, 8.8, 74], "900 K": [0.16, 0.82, 8.0, 69]}, "second": {"300 K": [0.011, 0.11, 1.1, 6.6], "600 K": [0.0094, 0.092, 0.89, 5.3], "900 K": [0.056, 0.079, 0.7, 4.4]}, "third": {"300 K": [0.0016, 0.016, 0.14, 0.82], "600 K": [0.0014, 0.012, 0.11, 0.69], "900 K": [0.042, 0.015, 0.093, 0.65]}}, "undoped_seebeck_coefficient_microvolt_per_K": {"600 K": -365, "900 K": -243}, "undoped_seebeck_coefficient_with_scattering_by_density_of_states_microvolt_per_K": {"600 K": -552, "900 K": -362}, "undoped_seebeck_coefficient_by_axis_microvolt_per_K": {"best conducting": {"600 K": -140, "900 K": -72}, "second": {"600 K": -547, "900 K": -386}, "third": {"600 K": -595, "900 K": -416}}, "undoped_conductivity_over_relaxation_time_1e18_per_ohm_m_s": {"600 K": 0.0075, "900 K": 0.12}, "undoped_conductivity_over_relaxation_time_by_axis_1e18_per_ohm_m_s": {"best conducting": {"600 K": 0.011, "900 K": 0.17}, "second": {"600 K": 0.0064, "900 K": 0.099}, "third": {"600 K": 0.0054, "900 K": 0.083}}, "undoped_carriers_of_each_sign_per_cm3": {"600 K": 3.7e+16, "900 K": 6.4e+17}, "fermi_level_below_the_valence_band_top_eV": {"300 K": [-0.11, -0.05, 0.02, 0.18], "600 K": [-0.28, -0.16, -0.03, 0.17], "900 K": [-0.44, -0.28, -0.1, 0.15]}, "conductivity_mass_in_electron_masses": {"300 K": [0.78, 0.78, 0.79, 0.98], "600 K": [0.85, 0.85, 0.87, 1.1], "900 K": [0.95, 0.95, 0.96, 1.1]}, "seebeck_mass_in_electron_masses": {"300 K": [2.1, 2.1, 2.0, 1.4], "600 K": [1.7, 1.7, 1.7, 1.3], "900 K": [1.5, 1.5, 1.5, 1.2]}, "highest_power_factor_over_relaxation_time_1e10_W_per_m_K2_s": {"300 K": 14, "600 K": 26, "900 K": 35}, "doping_at_that_power_factor_per_cm3": {"300 K": 1e+20, "600 K": 3e+20, "900 K": 4e+20}, "seebeck_coefficient_at_that_power_factor_microvolt_per_K": {"300 K": 165, "600 K": 171, "900 K": 180}, "gap_of_these_bands_eV": 0.69}, "ground_state": {"method": "r²SCAN+rVV10", "program": "dft", "energy_above_hull_meV_per_atom": 26, "magnetic_order": "none"}, "notes_on_the_results": {"notes": ["The undoped crystal's own electrons and holes change the coefficient by 10 μV/K or more up to 10¹⁸ per cm³ at 600 K and up to 10¹⁹ at 900 K, and the second set's often at heavier doping and lower temperature too. Those values hang on the gap, and on giving electrons and holes the same relaxation time. r²SCAN usually makes a gap too narrow. HSE06 gives these bands a gap of 1.21 eV.", "The bands have a gap of 0.69 eV, against a gap of 0.69 eV without spin–orbit coupling.", "Within 0.3 eV of their top, the valence bands have maxima at the zone-boundary point k = (1, 0, 0) (one valley). Here k is in the reciprocal axes of the conventional cell. Valleys with a barrier of under 15 meV between them count as one.", "The undoped values hang on the gap, and the coefficient above all on the assumption that electrons and holes have the same relaxation time. At 600 K they hold only for a perfect crystal, since a real one's defects can outnumber so few carriers. At 300 K the gap is too wide for the sums to give them.", "The values without an axis are for grains of all orientations side by side. In so low a symmetry the axes are the conductivity's principal ones, which are found anew at each doping and temperature. It can conduct under 5% as well along the third as it does at best, so the coefficient there is of little use, and a few carriers of the other sign can set it."]}, "run_times": {"this_property": ["r²SCAN single point, 2 runs (6 atoms): 5 s (60 k-points) and 15 s (243 k-points) on 4 vCPUs.", "r²SCAN single point with band energies (6 atoms, 135 k-points, bands at 205 k-points): 7 s on 16 vCPUs (AMD EPYC).", "r²SCAN single point with band energies (6 atoms, 135 k-points, bands at 10 k-points): 6 s on 4 vCPUs (AMD EPYC 9R45).", "r²SCAN+SOC single point with band energies, 4 runs (6 atoms, 135 k-points): from 18 s (bands at 33 k-points) to 50 s (bands at 247 k-points) on 16 vCPUs (AMD EPYC), summing to 2.0 min.", "BoltzTraP2, band interpolation and Boltzmann transport (6 atoms, 8 bands, 451 irreducible k-points): 25 s on 4 vCPUs (AMD EPYC).", "BoltzTraP2, band interpolation and search for valleys (6 atoms, 8 bands, 451 irreducible k-points): 20 s on 4 vCPUs (AMD EPYC).", "Together these used 39 vCPU-minutes."]}}